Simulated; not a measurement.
{"formula": "Ta4Nb2Ga3C3", "space_group": "C2/c", "property": "Bader charges", "method": {"name": "r²SCAN, with Bader's analysis of the density", "program": "our DFT code", "known_error": "In our tests on over 100 crystals, our DFT code's and VASP's mean charges of an element differed by 0.01 e in the median, and by about 0.3 e at most, in perchlorates, where our DFT code's match a calculation with all the electrons."}, "notes": ["A Bader charge is not an oxidation state: in a salt it's usually smaller, and in an alloy it also counts how the atoms share the space.", "Our own script averages the atoms' charges, and gives any maximum of the density on a bond between two like atoms of a non-metal or metalloid to those atoms.", "Electrons between the atoms, as in an electride, count as an atom's unless the density has a maximum there.", "The values leave out spin–orbit coupling."], "values": {"mean_charges_e": {"Ta": 1.35, "Nb": 1.26, "Ga": -0.68, "C": -1.96}, "mean_basin_volumes_Å3": {"Ta": 13.8, "Nb": 13.5, "Ga": 18.7, "C": 11.0}}, "structure": {"cell": {"a": 9.354, "b": 5.401, "c": 13.907, "beta": 102.95}, "sites": [["Ta", "8f", 0.1133, 0.0848, 0.0899], ["Ta", "8f", 0.2208, 0.0826, 0.41], ["Nb", "8f", 0.052, 0.4174, 0.9083], ["Ga", "4e", 0, 0.9221, 0.25], ["Ga", "8f", 0.1694, 0.414, 0.2503], ["C", "4c", 0.25, 0.25, 0], ["C", "8f", 0.0842, 0.2475, 0.5]], "relaxed_in": "r²SCAN", "starting_structure": "a calculated one from the Open Quantum Materials Database"}, "ground_state": {"method": "r²SCAN", "program": "our DFT code", "energy_above_hull_meV_per_atom": 6, "magnetic_order": "none"}, "run_times": {"this_property": ["Our DFT code, r²SCAN single point with Bader charges (24 atoms, 300 k-points): 41 s on 16 vCPUs (Intel Xeon)."]}}